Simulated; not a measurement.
{"conductor": "RuAl (CsCl type)", "boundary": "Σ5 (310)[001] symmetric tilt boundary", "disorientation_deg": 36.9, "guest": "Sn in place of Al", "series": ["The resistance that guests add to the Σ5 (310)[001] symmetric tilt boundary of RuAl (CsCl type)", "The resistance that Sn adds to conductors' grain boundaries"], "method": "Landauer transmission at zero bias between two semi-infinite perfect crystals, from plane-wave PAW DFT in our DFT code, in r²SCAN, PBEsol and LAK (the meta-GGA of Lebeda, Aschebrock and Kümmel), all on one structure. The junction's potential comes from a slab of 102 atoms, with about 15 Å or more of each crystal, k-points that span 38 Å or more, a Gaussian smearing of 0.1 eV and no search for lower electronic states. Each crystal's potential comes from a bulk run of its own. The plane waves fade out smoothly around 450 eV in r²SCAN, 360 eV in PBEsol and 570 eV in LAK. The conductance per area, G, is averaged over the electrons' energies at 300 K, with the atoms at rest, and is summed over 543 inequivalent k-points in r²SCAN, which the program refined. With G₁ and G₂ the perfect crystals' ballistic conductances, the specific resistance is 1/G − (1/G₁ + 1/G₂)/2, a formula that takes the arriving electrons' directions to be randomised. 1 fΩ m² is 10⁻¹⁵ Ω m². Those sizes and methods are of the cell with 3.55 guests per nm². The clean boundary has the same cutoffs, in its own repeat.", "structure_found_by": "The clean boundary is flat, ordered and at 0 K. 759 trials on interatomic potentials, ranked by the learned potential PET-MAD, proposed its forms, at the crystal's own composition. r²SCAN relaxed the best in a periodic bicrystal, whose boundaries are about 13 Å apart, and this is the lowest that ended soundly, or the simplest that ties with it. It was then set between two perfect crystals at r²SCAN's lattice, which were held at the offset of that bicrystal's grains, and r²SCAN relaxed the 18 Å between them again, in a slab with about 7 Å or more of each. At 1.18 guests per nm², a learned potential proposed the guest's sites, r²SCAN relaxed 7 of them, and the lowest sound one was taken. Each denser cell starts from that site in a smaller repeat, with no new search, so it needn't be the lowest form at its coverage, and whether it would form wasn't calculated. Every cell was relaxed as a bicrystal with guests at one of its two boundaries, whose grains could part and slide, and then between perfect crystals as the clean one was. The guests are an ordered array, and not a random one. The dilute guest had no moment over 0.1 μB, so no cell has spin.", "tests": "On 15 ordered grain boundaries in 11 conductors, 25 Å of each crystal in the slab changed the resistance by at most 0.5%. Relaxing a region about 10 Å thicker around each of those boundaries changed its resistance by at most 2%. As a second code, SIESTA with TBtrans repeated 200 of our smaller ordered boundaries in PBEsol, on the same structures and by the same formula. Of those, 95 had a guest, and 183 were drawn at random. It gave no result on 2 more. Our DFT code's whole resistance differed from SIESTA's by a median 1.3%, and by at most 20%. In seven null tests, in which the guest was the host's own atom in a shaken supercell, the resistance came within 1.5% of the clean boundary's, and our margin for a real change is twice that. Without the refined run, what the guests add in the main method moved by a median 0.2% of the clean boundary's resistance, and by at most 3%, in 51 cells of 19 cases. A null test at copper's coherent twin was then 3.6% off, so without that run the margin is 7% at a boundary that reflects under a tenth.", "lab_check": "We found no usable measurement of what a known amount of an impurity adds to a boundary's resistance. On elemental metals' clean boundaries this method missed its lab check, as in earlier studies, since real polycrystals resisted up to several times as much.", "the_dilute_site": {"about": "In r²SCAN, PBEsol and RPBE, on r²SCAN's structures, scaled to each method's lattice, at a fixed length and at 0 K. A negative energy favours the boundary over the guest's lowest such site in the bulk. In 20 tests, twice the area moved such an energy by about 0.04 eV on average (3 to 6% of the mean size), and by 0.2 eV at most. The lab check above isn't of these energies.", "sort": "in place of Al", "distance_from_the_boundary's_plane_A": 1.77, "segregation_energy_eV": {"r²SCAN": -0.05, "PBEsol": -0.14, "RPBE": -0.13}}, "by_coverage": [{"guests_per_nm2": 1.18, "guests'_spacing_along_their_rows_and_between_those_A": [8.9, 9.5], "doubts": ["Some of these results are doubtful; see the notes after them."], "results": {"r²SCAN": {"specific_resistance_fOhm_m2": 2.48, "conductance_per_fOhm_m2": 0.3084, "perfect_crystal's_ballistic_conductance_per_fOhm_m2": 1.31, "percent_of_channels_reflected": 76.4, "program's_estimate_of_the_k_sum's_error_in_the_conductance_percent": 0.6}, "PBEsol": {"specific_resistance_fOhm_m2": 2.33, "conductance_per_fOhm_m2": 0.3234, "perfect_crystal's_ballistic_conductance_per_fOhm_m2": 1.31, "percent_of_channels_reflected": 75.4, "program's_estimate_of_the_k_sum's_error_in_the_conductance_percent": 0.7}, "LAK": {"specific_resistance_fOhm_m2": 2.65, "conductance_per_fOhm_m2": 0.2925, "perfect_crystal's_ballistic_conductance_per_fOhm_m2": 1.3, "percent_of_channels_reflected": 77.5, "program's_estimate_of_the_k_sum's_error_in_the_conductance_percent": 0.6}}, "clean_boundary's_specific_resistance_fOhm_m2": {"r²SCAN": 2.39, "PBEsol": 2.24, "LAK": 2.57}, "added_resistance_fOhm_m2": {"r²SCAN": 0.08, "PBEsol": 0.08, "LAK": 0.08}, "added_as_percent_of_the_clean": {"r²SCAN": 4, "PBEsol": 4, "LAK": 3}, "agreement": "All 3 methods with a value have it raise the resistance, by 3% to 4%.", "in_r²SCAN": {"guest's_neighbours_within_1.25_times_its_shortest_bonds_A": {"Ru": [2.61, 2.61, 2.63, 2.63, 2.69, 2.69], "Al": [2.69, 2.93, 3.0, 3.03, 3.03, 3.17]}, "widening_over_the_clean_boundary_A": 0.09, "grains'_slide_from_the_start_A": 0.02, "largest_change_in_a_distance_under_3.5_A_from_the_start_A": 0.03, "guest's_Bader_charge_e": 0.1}, "notes_on_the_results": {"doubts": ["In r²SCAN and PBEsol and LAK this cell or the clean one lacks the second, refined self-consistent run, so their difference is less sure.", "In the transmission's longer slab r²SCAN leaves a force of 0.11 eV/Å on a relaxed atom."]}}, {"guests_per_nm2": 3.55, "guests'_spacing_along_their_rows_and_between_those_A": [3.0, 9.4], "doubts": ["Some of these results are doubtful; see the notes after them."], "results": {"r²SCAN": {"specific_resistance_fOhm_m2": 2.45, "conductance_per_fOhm_m2": 0.3108, "perfect_crystal's_ballistic_conductance_per_fOhm_m2": 1.31, "percent_of_channels_reflected": 76.2, "program's_estimate_of_the_k_sum's_error_in_the_conductance_percent": 0.8}, "PBEsol": {"specific_resistance_fOhm_m2": 2.34, "conductance_per_fOhm_m2": 0.3226, "perfect_crystal's_ballistic_conductance_per_fOhm_m2": 1.31, "percent_of_channels_reflected": 75.4, "program's_estimate_of_the_k_sum's_error_in_the_conductance_percent": 0.8}, "LAK": {"specific_resistance_fOhm_m2": 2.58, "conductance_per_fOhm_m2": 0.2982, "perfect_crystal's_ballistic_conductance_per_fOhm_m2": 1.3, "percent_of_channels_reflected": 77.1, "program's_estimate_of_the_k_sum's_error_in_the_conductance_percent": 0.8}}, "clean_boundary's_specific_resistance_fOhm_m2": {"r²SCAN": 2.39, "PBEsol": 2.24, "LAK": 2.57}, "added_resistance_fOhm_m2": {"r²SCAN": 0.06, "PBEsol": 0.09, "LAK": 0.02}, "added_as_percent_of_the_clean": {"r²SCAN": 2, "PBEsol": 4, "LAK": 1}, "agreement": "The change is within our margin of 3% in some of the methods.", "in_r²SCAN": {"guest's_neighbours_within_1.25_times_its_shortest_bonds_A": {"Ru": [2.63, 2.63, 2.66, 2.66, 2.72, 2.72], "Al": [2.76, 2.98, 3.05, 3.13], "Sn": [2.98, 2.98]}, "widening_over_the_clean_boundary_A": 0.21, "grains'_slide_from_the_start_A": 0.05, "largest_change_in_a_distance_under_3.5_A_from_the_start_A": 0.13, "guest's_Bader_charge_e": 0.16}, "notes_on_the_results": {"doubts": ["In r²SCAN and PBEsol and LAK this cell or the clean one lacks the second, refined self-consistent run, so their difference is less sure.", "In the transmission's longer slab r²SCAN leaves a force of 0.11 eV/Å on a relaxed atom."]}}], "the_boundary": {"about": "In r²SCAN, for the clean boundary in the periodic bicrystal. A bond joins unlike atoms within 3.23 Å. An atom is disturbed if its neighbours lie, as a root mean square, over a tenth of the shortest bond from their places in either grain.", "lattice_constants_A": [2.983, 2.983, 2.983], "energy_J_m2": 1.424, "excess_volume_A3_per_A2": 0.25, "repeat's_area_A2": 28.1, "the_boundary's_plane_is": "no mirror or glide plane", "disturbed_atoms_per_nm2": 42.6, "net_bonds_missing_per_nm2": 21.3, "shortest_distances_A": {"bicrystal": {"Al–Al": 2.65, "Al–Ru": 2.41, "Ru–Ru": 2.57}, "bulk": {"Al–Al": 2.98, "Al–Ru": 2.58, "Ru–Ru": 2.98}}}, "structure_at_3.55_guests_per_nm2": {"guest's_place_among_the_atoms_between_counted_from_0": 23, "repeat_in_the_plane_A": [[2.983, 0.0, 0.0], [0.0, 9.4332, 0.0]], "lower_crystal": {"fills_the_heights_below_A": 3.139, "vectors_A": [[2.983, 0.0, 0.0], [0.0, 9.4332, 0.0], [0.0, -2.83, 0.9433]], "atoms_A": [["Ru", -1.49, 6.7, 4.554], ["Al", 0.001, 5.757, 6.441]]}, "atoms_between_A": [["Al", 0.001, 4.806, 3.616], ["Ru", 1.493, 0.095, 3.605], ["Al", 0.001, 1.981, 4.554], ["Ru", 1.493, 6.703, 4.535], ["Al", 0.001, 8.587, 5.502], ["Ru", 1.493, 3.862, 5.51], ["Al", 0.001, 5.783, 6.403], ["Ru", 1.493, 1.043, 6.445], ["Al", 0.001, 2.888, 7.416], ["Ru", 1.493, 7.646, 7.389], ["Ru", 1.493, 4.82, 8.265], ["Al", 0.001, 0.127, 8.319], ["Al", 0.001, 6.617, 9.263], ["Ru", 1.493, 1.98, 9.385], ["Al", 0.001, 3.928, 10.026], ["Ru", 1.493, 8.52, 10.188], ["Al", 0.001, 0.854, 11.119], ["Ru", 1.493, 5.561, 11.374], ["Al", 0.001, 7.529, 11.812], ["Ru", 0.001, 3.024, 12.304], ["Ru", 1.493, 1.018, 13.292], ["Al", 0.001, 5.464, 13.515], ["Ru", 1.493, 3.638, 14.331], ["Sn", 0.001, 8.462, 14.408], ["Al", 0.001, 1.847, 15.381], ["Ru", 1.493, 6.477, 15.364], ["Al", 0.001, 4.636, 16.354], ["Ru", 1.493, 9.406, 16.354], ["Ru", 1.493, 2.78, 17.255], ["Al", 0.001, 7.483, 17.301], ["Ru", 1.493, 5.611, 18.234], ["Al", 0.001, 0.914, 18.243], ["Al", 0.001, 3.723, 19.156], ["Ru", 1.493, 8.449, 19.162], ["Al", 0.001, 6.558, 20.117], ["Ru", 1.493, 1.847, 20.116], ["Al", 0.001, 9.388, 21.052], ["Ru", 1.493, 4.665, 21.059]], "upper_crystal": {"fills_the_heights_above_A": 21.526, "vectors_A": [[-2.983, 0.0, 0.0], [0.0, -9.4332, 0.0], [0.0, 2.83, 0.9433]], "atoms_A": [["Ru", 1.493, 2.786, 17.281], ["Al", 0.001, 3.73, 19.167]]}}, "run_times": ["r²SCAN relaxation between two leads, in our DFT code (66 atoms): 15 s on one H200.", "r²SCAN relaxation of a bicrystal and its third vector, in our DFT code (156 atoms): 211 s on 32 vCPUs (AMD EPYC 9755).", "r²SCAN relaxation of a bicrystal and its third vector, in our DFT code (156 atoms): 15 s on one H200.", "r²SCAN relaxation between two leads, in our DFT code, 2 runs (66 to 198 atoms): 118 to 214 s each on 32 vCPUs (AMD EPYC, AMD EPYC 9755).", "r²SCAN transmission in our DFT code, 2 runs (102 to 306 atoms): 42 to 274 s each on one H100.", "PBEsol transmission in our DFT code (306 atoms): 242 s on one H100.", "LAK transmission in our DFT code (306 atoms): 311 s on one H100.", "PBEsol transmission in our DFT code, 2 runs (102 atoms): 696 to 969 s each on 32 vCPUs (AMD EPYC 9755, Intel Xeon).", "LAK transmission in our DFT code, 2 runs (102 atoms): 1,128 to 1,557 s each on 32 vCPUs (AMD EPYC 9755, Intel Xeon).", "r²SCAN relaxation of a bicrystal and its third vector, in our DFT code, 2 runs (52 atoms): 48 to 157 s each on 16 vCPUs (AMD EPYC, Intel Xeon Platinum 8488C).", "r²SCAN transmission in our DFT code (102 atoms): 927 s on 32 vCPUs (AMD EPYC 9755)."]}